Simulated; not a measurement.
{"formula": "BaZnBe2F8", "space_group": "C2/m", "property": "effective masses", "method": {"name": "r²SCAN without spin–orbit coupling or phonons, as the bare bands' conductivity masses, averaged over each edge's carriers at 300 K", "program": "The DFT code and BoltzTraP2 26.3.1", "known_error": "We have no test on bands as narrow as its holes', whose masses depend strongly on the functional, and whose real carriers often hop as small polarons, while in our tests the electrons' masses of 12 semiconductors were 8% off HSE06's."}, "notes": ["A carrier's mass is the harmonic mean over directions.", "The distance to the next band is the least at one k-point, among the states within 0.1 eV of the edge.", "Values are capped at 50 mₑ. A heavier mass is only rough, and the interpolation's noise can make it far too light.", "Coordinates of k are in the reciprocal axes of the conventional cell.", "The remaining notes are on the crystal's structure and ground state.", "The gap of a halide in r²SCAN is typically 25 to 35% too narrow, by our tests."], "caution": "Some of these results are doubtful; see the notes after them.", "values": {"electron_mass_mₑ": 0.61, "electron_masses_by_direction_mₑ": {"at 20° from [101]": 0.58, "along b": 0.59, "at 20° from c": 0.65}, "electron_density_of_states_mass_mₑ": 0.6, "effective_density_of_conduction_states_at_300_K_per_cm3": 1.2e+19, "conduction_bottom_at": "Γ", "distance_to_the_next_conduction_band_eV": 1.61, "hole_mass_mₑ": 24, "hole_masses_by_direction_mₑ": {"along b": 12, "at 2° from the normal to the bc plane": 27, "at 2° from c": "over 50"}, "hole_density_of_states_mass_mₑ": 29, "effective_density_of_valence_states_at_300_K_per_cm3": 3.8e+21, "valence_top_at": "zone-boundary point k = (0.5, 0.5, −0.5)", "distance_to_the_next_valence_band_eV": 0.26}, "structure": {"cell": {"a": 8.045, "b": 5.289, "c": 7.637, "beta": 95.6}, "sites": [["Ba", "2a", 0, 0, 0], ["Zn", "2c", 0, 0, 0.5], ["Be", "4i", 0.3761, 0, 0.7107], ["F", "4i", 0.2405, 0, 0.5588], ["F", "4i", 0.3153, 0, 0.8998], ["F", "8j", 0.0138, 0.2587, 0.2992]], "relaxed_in": "r²SCAN", "starting_structure": "a calculated one from the Alexandria database"}, "ground_state": {"method": "r²SCAN", "program": "dft", "energy_above_hull_meV_per_atom": 36, "magnetic_order": "none"}, "notes_on_the_results": {"notes": ["Holes, whose edge lies at the zone-boundary point k = (0.5, 0.5, −0.5): 12.2 mₑ along b, 27.3 at 2° from the normal to the bc plane and 120 at 2° from c, with a harmonic mean of 23.6. Their density-of-states mass, with all bands and valleys, is 28.6 mₑ. At the edge's own wavevector, the next band lies 0.56 eV lower. Among the states within 0.1 eV of the edge, that vertical distance falls to about 0.26 eV.", "HSE06 puts the valence top at zone-boundary point k = (1, 0, −0.5), so the holes' masses may differ from these."]}, "run_times": {"this_property": ["r²SCAN single point with band energies, 5 runs (12 atoms, 63 k-points): from 8 s (bands at 138 k-points) to 33 s (bands at 320 k-points) on 16 vCPUs, summing to 78 s.", "r²SCAN single point with band energies (12 atoms, 63 k-points, bands at 1 k-point): 6 s on 4 vCPUs (Intel Xeon).", "BoltzTraP2, band interpolation and Boltzmann transport (12 atoms, 3 bands, 422 irreducible k-points): 7 s on 4 vCPUs (AMD EPYC).", "Together these used 22 vCPU-minutes."]}}